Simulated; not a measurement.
{"formula": "Hf4CoGa3", "space_group": "Pmm2", "property": "electric field gradients and quadrupole couplings", "method": {"name": "r²SCAN", "program": "dft", "known_error": "In our tests on 74 crystals, none a known magnet or with a U, 83 quadrupole couplings lay typically 10% from the measured ones, but small ones can be far off, and in four salts with nearly degenerate d orbitals Fe's Mössbauer splittings were mostly 1.6 to 3 times too large."}, "notes": ["The gradients are for atoms at rest. Vzz is the tensor's principal value of largest size. A coupling is the size of eQVzz/h, for the isotope's tabulated quadrupole moment Q (Stone, IAEA, INDC(NDS)-0833, 2021). A site's number counts its element's sites in the structure's order.", "Spin–orbit coupling is left out, which can move the gradients at and beside Hf. In our tests it moved some heavy elements' by next to nothing, and Bi's in Bi₂Se₃ by over half.", "The gradients are those of the magnetic state, whose order, uneven filling of the orbitals or slight distortion can give a site a gradient or an asymmetry that the structure's symmetry forbids. Where it makes a site's atoms differ, the largest is given. An NQR line leaves out the hyperfine field of that order, which would split it.", "The remaining notes are on the crystal's structure and ground state.", "r²SCAN puts the magnetic metals Cr, Fe and Co too low in energy beside many of their compounds, so one that has been made can seem unstable, most of all where that element is among its competing phases."], "caution": "Some of these results are doubtful; see the notes after them.", "values": {"sites": {"Hf1": {"Vzz_1e21_V_per_m2": -12.2, "asymmetry": 0.15, "isotope": "177Hf", "quadrupole_coupling_size_MHz": 995, "highest_NQR_line_MHz": 213}, "Hf2": {"Vzz_1e21_V_per_m2": 4.79, "asymmetry": 0.84, "isotope": "177Hf", "quadrupole_coupling_size_MHz": 390, "highest_NQR_line_MHz": 77.3}, "Hf3": {"Vzz_1e21_V_per_m2": -2.38, "asymmetry": 0.86, "isotope": "177Hf", "quadrupole_coupling_size_MHz": 194, "highest_NQR_line_MHz": 38.3}, "Hf4": {"Vzz_1e21_V_per_m2": 5.03, "asymmetry": 0.38, "isotope": "177Hf", "quadrupole_coupling_size_MHz": 410, "highest_NQR_line_MHz": 86.6}, "Co": {"Vzz_1e21_V_per_m2": 5.0, "asymmetry": 0.54, "isotope": "59Co", "quadrupole_coupling_size_MHz": 50.8, "highest_NQR_line_MHz": 10.6}, "Ga1": {"Vzz_1e21_V_per_m2": 2.44, "asymmetry": 0.75, "Vzz_axis": "along a", "isotope": "69Ga", "quadrupole_coupling_size_MHz": 10.1, "highest_NQR_line_MHz": 5.51}, "Ga2": {"Vzz_1e21_V_per_m2": -2.22, "asymmetry": 0.02, "Vzz_axis": "along a", "isotope": "69Ga", "quadrupole_coupling_size_MHz": 9.19, "highest_NQR_line_MHz": 4.6}, "Ga3": {"Vzz_1e21_V_per_m2": 1.98, "asymmetry": 0.84, "Vzz_axis": "along b", "isotope": "69Ga", "quadrupole_coupling_size_MHz": 8.17, "highest_NQR_line_MHz": 4.54}}}, "structure": {"cell": {"a": 3.707, "b": 3.842, "c": 10.065}, "sites": [["Hf", "1a", 0, 0, 0], ["Hf", "1b", 0, 0.5, 0.3058], ["Hf", "1c", 0.5, 0, 0.5149], ["Hf", "1d", 0.5, 0.5, 0.7955], ["Co", "1a", 0, 0, 0.7434], ["Ga", "1b", 0, 0.5, 0.5808], ["Ga", "1c", 0.5, 0, 0.2358], ["Ga", "1d", 0.5, 0.5, 0.0777]], "relaxed_in": "r²SCAN", "starting_structure": "a calculated one from the Alexandria database"}, "ground_state": {"method": "r²SCAN", "program": "dft", "energy_above_hull_meV_per_atom": 71, "magnetic_order": "antiferromagnetic"}, "notes_on_the_results": {"notes": ["By Löwdin's projections, Ga1's p orbital along the axis of Vzz holds 0.88 electrons, and the two across it 0.95 each on average; Ga2's p orbital along the axis of Vzz holds 0.90 electrons, and the two across it 0.83 each on average; Ga3's p orbital along the axis of Vzz holds 0.80 electrons, and the two across it 0.90 each on average. These counts move charge from anions to cations, so they compare only between sites with like neighbours, and to about 0.03 electron. In our tests an imbalance of under 0.2 electron followed the gradient poorly.", "At Hf1, Hf2, Hf3, Hf4 and Co, a coarser mesh of k-points may change the gradient by up to a quarter, or by 0.04 × 10²¹ V/m² where it is small.", "Where the asymmetry is near 1, Vzz's sign and axis say little.", "The remaining notes are on the crystal's structure and ground state.", "Only some starts reach its moments, and DFT often gives such a metal moments that the real one lacks, so this one's may not be real."]}, "run_times": {"this_property": ["r²SCAN single point with electric field gradients, 2 runs (16 atoms, spin-polarised): 1.8 min (320 k-points) and 3.6 min (720 k-points) on 16 vCPUs (AMD EPYC).", "r²SCAN single point (16 atoms, 320 k-points, spin-polarised): 2.3 min on 16 vCPUs (AMD EPYC).", "Together these used 2.1 vCPU-hours."]}}